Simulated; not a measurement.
{"formula": "ScPtSb", "space_group": "F-43m", "property": "point defect", "of": {"defect": "Te on Sb's site"}, "method": {"name": "HSE06 supercell at one k-point, with the atoms held where r²SCAN left them after a search in PBEsol, and corrected for its size", "program": "VASP 6.6.1, with our DFT code for the band gap and the permittivities, our DFT code for the step to the valence-band top, and pydefect 0.10.1 for the correction", "known_error": "Twenty donors' levels were 0.13 eV from measured ones on average, but the eight deeper than 0.1 eV were 0.3 off and the worst 1.2. Any check of this hybrid's levels against measurement, here or in the notes, used r²SCAN's step from the supercell's highest filled level to the valence-band top. None was repeated with the hybrid's own step, which is used here. That step is calculated in our DFT code, and is taken to be the same in VASP."}, "notes": ["Charges from +1 to −1 were calculated, in a supercell of 48 atoms whose images lie 11.0 Å apart. There, at one mean-value k-point, away from Γ, VASP relaxed eight defect structures with PBEsol, and then, with r²SCAN, the best at each charge that the defect held. A relaxation stops, often at its first step in the second functional, once it is predicted to gain under 4 meV more in the first or 8 meV in the second, and that gain is counted. One that runs out of steps may have up to 50 meV left. The size correction (after Kumagai and Oba) uses a static permittivity of 18.7.", "Only the nearest neighbours are listed, so longer bonds may be left out.", "A shallow level's depth isn't the hybrid's own, since the model takes its mass and permittivity from the study in r²SCAN.", "The remaining notes are on the crystal's structure and ground state.", "With spin–orbit coupling a gap in r²SCAN is usually too narrow, so it needn't be nearer the real one than the gap without."], "caution": "Some of these results are doubtful; see the notes after them.", "values": {"host_band_gap_eV": 0.94, "stable_charges": null, "transition_levels": [{"charges": "+1/0", "above_valence_band_eV": 0.9, "below_conduction_band_eV": 0.04, "kind": "shallow donor"}]}, "structure": {"cell": {"a": 6.352}, "sites": [["Sc", "4a", 0, 0, 0], ["Pt", "4c", 0.25, 0.25, 0.25], ["Sb", "4b", 0.5, 0.5, 0.5]], "relaxed_in": "r²SCAN", "starting_structure": "a calculated one from the Materials Project"}, "ground_state": {"method": "r²SCAN", "program": "our DFT code", "energy_above_hull_meV_per_atom": 0, "magnetic_order": "none"}, "notes_on_the_results": {"notes": ["VASP then ran HSE06 on two of the defect's structures and on the perfect cell, with the atoms held. Those are the states that were stable in r²SCAN or might become so, and the hybrid hasn't tested any other charge. The valence-band top is the perfect cell's highest level, moved by HSE06's own step from its k-point to the true top, and the gap of 0.9 eV is HSE06's by our DFT code. These values leave out spin–orbit coupling, which narrows the ground state's gap by 0.16 eV. The step from the perfect cell's highest filled level to the valence-band top is 0.58 eV, by two HSE06 runs in our DFT code on r²SCAN's structures: the perfect supercell at its one k-point, and the crystal's own cell on a k-mesh. Having only one k-point shifts that level, usually downwards through the exact exchange, and counting the step from it cancels that error.", "The level (+1/0) is shallow: no deeper state of its electron was found, and a hydrogen-like model with a calculated band mass of 1.1 free-electron masses binds it by roughly 0.044 eV.", "Counting from the valence-band top, the study from r²SCAN's energies, in the same gap, has (+1/0) shallow, about 0.044 eV from the conduction-band bottom by a hydrogen-like model.", "At a charge of +1, it has 4 Pt at 2.77 Å and 6 Sc at 3.20 Å, where Sb had 4 Pt at 2.75 Å and 6 Sc at 3.18 Å.", "In HSE06 some of the charge is in a band at a charge of 0, so that state is left out.", "This method can miss carriers that trap themselves on low-spin Co in its oxides, so it may miss one on Pt here, and a shallow level may in truth be deep. At a charge of −1 the extra electrons spread widely from each of the search's usual starting structures that settled in PBEsol, whose conduction band lies too low. So four distorted starting structures were relaxed again at a k-point where that band lies 0.34 eV higher. None gave a settled structure with those electrons localised in the gap. A DX centre isn't ruled out.", "These further numbers aren't settled. A state at a charge of 0 isn't counted, since some of the charge is in a band. If it is counted, then by HSE06's own states, at +1 and 0, (+1/0) lies 0.19 eV below the conduction-band bottom. The energy of so spread an electron depends on the cell. At its one k-point, the perfect crystal's lowest empty level lies 0.06 eV above the conduction-band bottom, and the electron gains up to 0.13 eV by exchange with itself.", "This study doesn't settle the stable charges, so no value is given for them.", "The remaining notes are on the crystal's structure and ground state.", "Without spin–orbit coupling, a narrow gap in r²SCAN of a compound of Sb, Te, Hg or Tl can be too wide as well as too narrow."]}, "run_times": {"this_property": ["Our DFT code, r²SCAN single point (3 atoms, 5×5×5 k-mesh): 4 s on 4 vCPUs (Intel Xeon).", "Our DFT code, HSE06 single point (3 atoms, 6×6×6 k-mesh): 6 s on 16 vCPUs (AMD EPYC).", "Our DFT code, r²SCAN single point with band energies (3 atoms, 7×7×7 k-mesh, bands at 4 k-points): 6 s on 4 vCPUs (AMD EPYC).", "Our DFT code, r²SCAN DFPT Γ-point phonons, permittivity and Born charges with their ground state (3 atoms, 7×7×7 k-mesh, further k-points of its own for the field's response): 21 s on 4 vCPUs (Intel Xeon).", "pydefect, finite-size charge corrections, 8 runs: 1 to 3 s each on 4 vCPUs, summing to 14 s.", "Our DFT code, HSE06 single point of the perfect supercell for the step to the valence-band top (48 atoms, 1 k-point): 25 s on 16 vCPUs (Intel Xeon).", "Our DFT code, HSE06 single point with band edges for the step to the valence-band top (3 atoms, 392 k-points): 17 s on 16 vCPUs (Intel Xeon).", "Its runs, timed or not, include those on the perfect crystal, and the semilocal search for the defect's structures."]}}